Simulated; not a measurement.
{"formula": "C30H24F8N4O8", "space_group": "P-1", "property": "relaxed structure and formation energy", "method": {"name": "r²SCAN+rVV10", "program": "dft", "known_error": "On molecular and organic crystals with hydrogen in our tests, none with a Hubbard U, it put 14 formation energies 0.1 eV per atom below their measured enthalpies, and made volumes 5% too small, on average. Its competing phases and elements may have used any of our builds. Put on one zero, their energies agreed within 0.13 meV per atom in nine of ten, but about one magnetic run in fifty ended in another state."}, "notes": ["The hull is built from a list of measured and predicted phases of these elements, in the same method. Most of those were relaxed by a learned potential and then loosely by DFT, which in a few left the potential's cell as it was.", "The formation energy leaves out zero-point energy, which matters with so much hydrogen, and in our tests those of compounds rich in N–H bonds lay 0.06 to 0.19 eV per atom below their measured enthalpies.", "An organic compound can lie far above the hull and still keep, since its bonds change only over high barriers.", "The groups are judged by their atoms' distances, and leave out bonds to metals.", "A label such as C1 counts that element's sites, in the structure's order.", "The formation energy is relative to graphite, H₂ molecules, O₂ molecules, N₂ molecules and F₂ molecules.", "Our list of phases has no other structure of this formula, so none was compared.", "The gap in r²SCAN+rVV10 is typically 20 to 30% too narrow, by our tests."], "caution": "Some of these results are doubtful; see the notes after them.", "structure": {"cell": {"a": 8.537, "b": 9.768, "c": 9.747, "alpha": 95.12, "beta": 102.53, "gamma": 116.37}, "sites": [["C", "2i", 0.0286, 0.3841, 0.4265], ["C", "2i", 0.0617, 0.264, 0.3474], ["C", "2i", 0.0677, 0.5481, 0.6465], ["C", "2i", 0.0766, 0.832, 0.1592], ["C", "2i", 0.095, 0.4351, 0.5754], ["C", "2i", 0.1573, 0.741, 0.1402], ["C", "2i", 0.2234, 0.9084, 0.4068], ["C", "2i", 0.2777, 0.7309, 0.2604], ["C", "2i", 0.3069, 0.8185, 0.3967], ["C", "2i", 0.341, 0.5638, 0.1064], ["C", "2i", 0.3896, 0.19, 0.1651], ["C", "2i", 0.3806, 0.047, 0.9295], ["C", "2i", 0.4486, 0.0959, 0.0786], ["C", "2i", 0.4301, 0.9533, 0.854], ["C", "2i", 0.4664, 0.6225, 0.3742], ["H", "2i", 0.0158, 0.1563, 0.9283], ["H", "2i", 0.0603, 0.9919, 0.3065], ["H", "2i", 0.1271, 0.6782, 0.0326], ["H", "2i", 0.2398, 0.9769, 0.5072], ["H", "2i", 0.1699, 0.2196, 0.1725], ["H", "2i", 0.2019, 0.4692, 0.0575], ["H", "2i", 0.3946, 0.8157, 0.4934], ["H", "2i", 0.3754, 0.6449, 0.0341], ["H", "2i", 0.3959, 0.6026, 0.457], ["H", "2i", 0.4337, 0.5144, 0.1199], ["H", "2i", 0.3984, 0.2756, 0.5807], ["H", "2i", 0.5176, 0.4794, 0.6561], ["O", "2i", 0.0539, 0.1514, 0.4006], ["O", "2i", 0.0967, 0.293, 0.2294], ["O", "2i", 0.2222, 0.1587, 0.1067], ["O", "2i", 0.5082, 0.7185, 0.7217], ["N", "2i", 0.1107, 0.9148, 0.2903], ["N", "2i", 0.3603, 0.6438, 0.2471], ["F", "2i", 0.14, 0.592, 0.7895], ["F", "2i", 0.1885, 0.3766, 0.655], ["F", "2i", 0.2709, 0.094, 0.8531], ["F", "2i", 0.3625, 0.9165, 0.7112]], "relaxed_in": "r²SCAN+rVV10", "before_relaxation": {"source": "a measured one from the Crystallography Open Database", "space_group": "P-1", "cell": {"a": 8.781, "b": 10.066, "c": 10.289, "alpha": 99.27, "beta": 107.45, "gamma": 110.29}, "sites": [["C", "2i", 0.0244, 0.3841, 0.4239], ["C", "2i", 0.0545, 0.2618, 0.3408], ["C", "2i", 0.0636, 0.5416, 0.6448], ["C", "2i", 0.072, 0.8311, 0.151], ["C", "2i", 0.0866, 0.428, 0.5707], ["C", "2i", 0.1529, 0.7396, 0.1384], ["C", "2i", 0.1947, 0.8951, 0.3991], ["C", "2i", 0.264, 0.7238, 0.2616], ["C", "2i", 0.2798, 0.8061, 0.3946], ["C", "2i", 0.3357, 0.554, 0.1184], ["C", "2i", 0.3972, 0.1831, 0.1763], ["C", "2i", 0.4068, 0.0738, 0.9408], ["C", "2i", 0.4481, 0.0874, 0.0839], ["C", "2i", 0.4575, 0.9883, 0.8595], ["C", "2i", 0.4641, 0.6258, 0.3836], ["H", "2i", 0, 0.1596, 0.9309], ["H", "2i", 0.0432, 0.9673, 0.2857], ["H", "2i", 0.1355, 0.6868, 0.0483], ["H", "2i", 0.2065, 0.9481, 0.4871], ["H", "2i", 0.2095, 0.2034, 0.1797], ["H", "2i", 0.2152, 0.4865, 0.0632], ["H", "2i", 0.349, 0.7988, 0.479], ["H", "2i", 0.3763, 0.6211, 0.0672], ["H", "2i", 0.3968, 0.5879, 0.4382], ["H", "2i", 0.4063, 0.4993, 0.1355], ["H", "2i", 0.4433, 0.2781, 0.5604], ["H", "2i", 0.4859, 0.4404, 0.642], ["O", "2i", 0.0062, 0.1406, 0.3598], ["O", "2i", 0.1287, 0.3022, 0.2575], ["O", "2i", 0.2315, 0.1498, 0.1262], ["O", "2i", 0.4935, 0.7221, 0.7156], ["N", "2i", 0.0941, 0.9087, 0.2799], ["N", "2i", 0.35, 0.6382, 0.2548], ["F", "2i", 0.1313, 0.5798, 0.789], ["F", "2i", 0.175, 0.3618, 0.6462], ["F", "2i", 0.32, 0.1489, 0.8792], ["F", "2i", 0.4193, 0.9856, 0.7218]]}}, "values": {"formation_energy_eV_per_atom": -0.476, "energy_above_hull_meV_per_atom": 292, "cohesive_energy_eV_per_atom": 5.02, "band_gap_eV": 2.75, "gap_is_direct": true, "least_direct_gap_eV": 2.75, "density_g_per_cm3": 1.72, "volume_Å3_per_atom": 9.39, "magnetic_order": "none", "covalent_groups_of_non_metals_per_formula_unit": {"C8F4O4": 1, "C7H11N2": 2, "C8H2F4O4": 1}, "dimensions_of_bonding": 1, "is_polar": false, "nearest_neighbours_Å": {"H–N": 1.04, "C–H": 1.08, "H–O": 1.12, "C–O": 1.22, "C–F": 1.33, "C–N": 1.34, "C–C": 1.36}, "neighbours": {"C1 and C13": "3 C at 1.39 to 1.51 Å", "C2 and C11": "2 O at 1.22 to 1.30 Å (126 to 127° apart) and 1 C at 1.51 Å", "C3, C5, C12 and C14": "1 F at 1.33 to 1.34 Å and 2 C at 1.38 to 1.39 Å", "C4 and C7": "1 H at 1.08 Å, 1 N at 1.35 Å and 1 C at 1.36 to 1.37 Å (N–C–C 121°)", "C6 and C9": "1 H at 1.08 Å and 2 C at 1.36 to 1.42 Å (C–C–C 120°)", "C8": "1 N at 1.34 Å and 2 C at 1.42 Å", "C10 and C15": "3 H at 1.09 Å and 1 N at 1.45 to 1.46 Å", "H1, H3, H4, H6, H7, H8, H9, H10, H11 and H12": "1 C at 1.08 to 1.09 Å", "H2": "1 N at 1.04 Å, facing 1 O at 1.76 Å (N–H···O 155°)", "H5": "2 O at 1.12 and 1.30 Å (171° apart)", "O1 and O4": "1 C at 1.22 to 1.24 Å", "O2": "1 C at 1.27 Å and 1 H at 1.30 Å", "O3": "1 H at 1.12 Å and 1 C at 1.30 Å", "N1": "1 H at 1.04 Å and 2 C at 1.35 Å (C–N–C 121°)", "N2": "3 C (1 at 1.34, 1 at 1.45 and 1 at 1.46 Å)", "F1, F2, F3 and F4": "1 C at 1.33 to 1.34 Å"}, "lowest_mixture_of_other_formulas": [{"formula": "C", "share_of_atoms": 0.365}, {"formula": "NH4HF2", "space_group": "Pmna", "share_of_atoms": 0.36, "formation_energy_eV_per_atom": -1.183, "structure_is_from": "the Materials Project"}, {"formula": "CO2", "space_group": "Pa-3", "share_of_atoms": 0.095, "formation_energy_eV_per_atom": -1.384, "structure_is_from": "the Materials Project"}, {"formula": "(H3O)F", "space_group": "Pnma", "share_of_atoms": 0.09, "formation_energy_eV_per_atom": -1.363, "structure_is_from": "the Materials Project"}, {"formula": "NH4HCO3", "space_group": "Pccn", "share_of_atoms": 0.09, "formation_energy_eV_per_atom": -0.965, "structure_is_from": "the Materials Project"}], "energy_above_that_mixture_meV_per_atom": 292}, "measured": ["The calculation began from the structure of COD 7209650 (Wang et al., CrystEngComm, 2013, doi:10.1039/c3ce26865a)."], "notes_on_the_results": {"notes": ["DFT reaches this structure both by itself and after a learned potential has taken the relaxation's first steps. No distortion of lower symmetry was looked for, except any that an order of spins or orbitals brings, so the crystal may be unstable against one.", "The crystal's relaxation moved far from the starting structure.", "Its volume ends 11% smaller than in the measured structure from which it began. The calculation leaves out thermal and zero-point expansion.", "The strongest bonds, judged by their lengths, form chains and separate C₇H₁₁N₂ groups, and the shortest contact between those is H–O at 1.76 Å. Between atoms other than H it is O–N at 2.74 Å.", "No moments survive from a start with parallel spins.", "The band gap is direct, at Γ. The valence bands are as high at the zone-boundary point k = (0.5, 0, −0.5), to within 0.01 eV. Here k is in the reciprocal axes of the conventional cell."]}, "run_times": {"relaxation_and_ground_state": ["The learned potential PET-MAD, first guess at the structure, which DFT may not use (74 atoms): 71 s on 4 vCPUs (AMD EPYC).", "r²SCAN+rVV10 single point, 2 runs (74 atoms, 12 k-points, spin-polarised): 9 to 19 s each on 16 vCPUs.", "r²SCAN+rVV10 relaxation, 5 runs (74 atoms): from 15 s (12 k-points, 2 steps) to 1.7 min (12 k-points, 22 steps) on 16 vCPUs (Intel Xeon), summing to 4.2 min.", "r²SCAN+rVV10 single point with band energies, 2 runs (74 atoms, 18 k-points): 10 s (bands at 30 k-points) and 77 s (bands at 96 k-points) on 16 vCPUs.", "Together these used 1.7 vCPU-hours."]}}